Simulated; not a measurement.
{"material": "amorphous SiO₂/largely crystalline HfO₂ with an oxide layer of Li", "family": "dipole layers between amorphous silica and largely crystalline hafnia", "design": {"dopant": "Li", "codopant": null, "share": 50}, "added_cations_1e14_per_cm2": {"Li": 7.26}, "method": "Learned potentials made this structure. NEP89 quenched the two films, and PET-MAD relaxed them, and then, with every mass set to 25 u, melted the middle of the stack at 5000 K, held it at 3200 K for 4.5 ps, cooled it to 1400 K in 9 ps and then to 100 K, and relaxed it. r²SCAN at 500 eV (PAW, Γ point, dipole correction) then relaxed it for up to 12 steps, towards 0.12 eV/Å. Atoms tagged 0 stayed where the potentials put them, and those tagged 2 moved as one body. The undoped stacks' and crystalline oxides' values were calculated beforehand in the DFT code, with the same PAW files. A threshold shift is the vacuum step of a blank, which is the same stack with a layer of HfO₂, less this stack's.", "check_against_measurements": "This method missed its check: for six elements, differences between mean shifts were 0.32 V off, where 0.25 was allowed and predicting no change gives 0.44. That supports a large change's direction, and not its size. The other quantities are unchecked. No measured shift was compared for Li.", "limits": "There is no silicon channel, gate metal or fixed charge, and the layer was put at the interface by hand. The potentials have no explicit long-range electrostatics. PET-MAD's energies favour large dipoles more than r²SCAN's do, so it probably exaggerates differences between layers. The slab's free faces can set its gap. The melt's height is fixed by an assumed volume for each oxide, which the added thickness mostly repeats.", "note": "This is one small glass. Its step scatters from glass to glass by 0.6 to 1.2 V, depending on the layer, so only the mean of many is a prediction. A state's shares are as the DFT code divides it among the atoms, and another division would give other shares.", "zero_of_the_shifts": "The blank only adds HfO₂ to HfO₂, which should shift nothing, yet its vacuum step lies 0.26 ± 0.05 V from that of the stack with no layer, for an unknown cause. So the zero of these shifts is unsure by about that much, and those from the blank were mostly more negative than the measured ones.", "threshold_shift_of_all_cells_V": {"mean": -0.852, "standard_error": 0.079, "cells": 126, "mean_from_the_stack_with_no_layer": -0.586}, "r2SCAN": {"vacuum_step_hafnia_less_silica_eV": -2.769, "slab_gap_eV": 2.717, "highest_filled_state_shares": {"Si": 0.05, "O": 0.93, "Hf": 0.0, "Li": 0.02}, "lowest_empty_state_shares": {"Si": 0.0, "O": 0.4, "Hf": 0.6, "Li": 0.0}, "threshold_shift_V": 0.99, "largest_force_left_eV_per_angstrom": 0.298, "dopants": {"Li": {"effective_coordination_number": 2.71, "oxygen_bond_angstrom": 1.929, "share_of_its_oxygens_on_Si": 0.75, "share_of_its_oxygens_on_Hf": 0.38}}, "Si_O_Si_bridges": 43, "oxygens_on_one_Si": 10, "O_O_bonds": 0}, "structure_from_the_learned_potentials": {"cell_angstrom": [10.5, 10.5, 28.0], "elements": "Si O O Si O O O O O O O O O O Si O O O O Si O Si O Si O O O Si O O Si O Si Si O O O O O Si O O Si Si Si Si Si O O O O O O Si Si O O O Si Si Si Si O O O O O O Si Si O O O O O Hf O O Hf Hf O O O Hf Hf O Hf O Hf O O Hf O O O O O O O O O O Hf Hf O Hf O Hf Hf Hf O O Hf O O O O O O O O Hf O O O O O O Hf O O Hf O Hf Hf O Hf O Hf Hf Hf O O O Li Li O O Li O Li Li O Li Li Li", "tags": "011000001100101101111111010100100110011011101011111001101100001100000110122221121212221222111222221221211121111121112211121121211222111122212122111111111111", "positions_angstrom": [[5.218, 5.362, 8.247], [1.894, 6.24, 11.142], [8.963, 1.241, 10.927], [4.324, 3.213, 6.358], [1.137, 1.319, 6.174], [6.629, 0.207, 6.376], [0.399, 10.289, 8.328], [4.559, 6.758, 7.688], [2.992, 1.004, 9.317], [3.829, 9.559, 13.214], [2.836, 3.386, 5.716], [2.194, 7.564, 6.904], [0.99, 8.565, 10.267], [7.838, 1.337, 8.493], [2.137, 2.351, 9.554], [0.341, 4.518, 10.362], [4.456, 1.588, 6.486], [8.797, 6.148, 9.915], [7.049, 4.976, 11.799], [8.622, 2.005, 14.359], [5.529, 5.644, 9.803], [3.978, 10.258, 9.489], [4.627, 10.209, 10.951], [6.687, 3.464, 12.192], [0.028, 6.51, 5.755], [8.762, 0.547, 13.772], [10.154, 7.907, 7.909], [0.986, 7.525, 11.532], [5.563, 3.87, 5.482], [4.366, 4.037, 7.78], [3.652, 3.123, 13.141], [4.326, 9.26, 6.535], [7.028, 4.199, 6.184], [9.535, 4.852, 9.378], [1.675, 8.112, 12.83], [3.38, 8.829, 8.9], [7.637, 2.713, 6.392], [7.118, 7.486, 11.282], [3.608, 1.597, 12.558], [1.472, 2.885, 6.452], [4.866, 6.535, 12.261], [9.879, 7.318, 11.904], [2.31, 9.275, 13.757], [0.607, 7.782, 6.585], [1.906, 4.625, 11.055], [0.201, 0.11, 6.706], [8.649, 7.467, 10.799], [8.722, 3.484, 9.584], [7.889, 2.977, 13.21], [5.212, 3.527, 12.862], [6.003, 0.464, 13.195], [1.792, 2.91, 8.044], [9.182, 0.542, 6.395], [6.031, 6.186, 11.296], [8.027, 2.041, 9.934], [9.522, 5.233, 7.805], [6.704, 2.463, 10.868], [2.864, 3.771, 10.077], [10.381, 8.952, 9.141], [7.81, 1.194, 6.892], [5.103, 0.162, 6.928], [3.623, 8.076, 7.474], [1.098, 1.953, 10.68], [8.972, 8.836, 9.956], [5.194, 0.178, 8.536], [0.514, 9.245, 5.871], [6.644, 5.122, 7.479], [0.252, 3.848, 5.979], [9.777, 5.136, 6.218], [4.586, 0.283, 12.467], [10.046, 2.63, 14.96], [8.309, 4.967, 5.496], [7.115, 1.817, 18.426], [5.286, 8.464, 20.694], [5.287, 5.745, 20.509], [1.789, 6.999, 22.091], [1.788, 5.746, 20.509], [1.784, 2.058, 16.635], [8.891, 5.846, 18.258], [5.284, 1.744, 22.082], [5.226, 9.973, 16.716], [3.534, 0.451, 22.447], [3.506, 9.903, 18.76], [7.035, 9.581, 20.98], [0.036, 4.336, 20.997], [1.783, 3.219, 20.701], [3.422, 8.802, 16.893], [7.033, 2.891, 22.517], [8.783, 1.744, 22.085], [8.786, 3.222, 20.704], [8.787, 9.526, 17.049], [3.494, 3.282, 16.75], [10.233, 1.79, 18.064], [7.035, 8.145, 22.513], [1.779, 0.495, 20.496], [8.79, 5.75, 20.515], [8.783, 0.497, 20.496], [1.788, 8.466, 20.693], [10.465, 7.074, 18.879], [0.034, 2.89, 22.518], [5.284, 0.493, 20.495], [2.413, 4.045, 12.53], [3.536, 4.334, 20.989], [1.717, 0.799, 18.314], [8.734, 4.278, 16.859], [5.427, 5.842, 18.381], [3.538, 8.147, 22.512], [1.668, 5.759, 18.439], [6.91, 3.279, 17.073], [0.098, 3.329, 16.787], [7.218, 6.993, 18.163], [3.542, 4.887, 18.764], [5.287, 6.997, 22.092], [7.134, 8.243, 15.13], [2.044, 7.44, 17.506], [5.324, 4.589, 16.819], [7.033, 0.449, 22.452], [3.539, 5.702, 22.464], [1.738, 4.585, 16.773], [2.836, 8.443, 15.071], [5.198, 2.08, 16.72], [3.537, 9.582, 20.976], [7.047, 4.558, 18.837], [0.043, 4.485, 18.767], [7.037, 5.702, 22.47], [1.366, 0.025, 13.794], [8.787, 8.468, 20.702], [0.027, 9.876, 18.919], [8.699, 0.474, 18.438], [5.286, 3.218, 20.698], [0.044, 5.703, 22.472], [1.783, 1.744, 22.084], [7.57, 2.05, 15.618], [5.193, 0.76, 18.34], [6.807, 8.599, 16.964], [9.551, 6.913, 16.559], [0.038, 9.584, 20.978], [0.031, 0.449, 22.453], [8.789, 7.001, 22.098], [0.109, 8.429, 17.396], [7.036, 4.336, 20.995], [1.59, 9.893, 16.912], [3.534, 2.891, 22.513], [0.041, 8.147, 22.511], [10.096, 2.786, 10.964], [8.599, 7.138, 14.927], [6.902, 9.835, 18.831], [4.89, 7.469, 17.35], [4.497, 7.719, 13.472], [3.458, 1.964, 18.488], [5.843, 1.19, 15.046], [0.38, 0.651, 11.948], [3.461, 3.131, 14.762], [7.701, 0.828, 12.227], [7.412, 9.728, 13.989], [1.212, 1.446, 14.829]]}, "structure_after_r2SCAN": {"cell_angstrom": [10.5, 10.5, 28.0], "elements": "Si O O Si O O O O O O O O O O Si O O O O Si O Si O Si O O O Si O O Si O Si Si O O O O O Si O O Si Si Si Si Si O O O O O O Si Si O O O Si Si Si Si O O O O O O Si Si O O O O O Hf O O Hf Hf O O O Hf Hf O Hf O Hf O O Hf O O O O O O O O O O Hf Hf O Hf O Hf Hf Hf O O Hf O O O O O O O O Hf O O O O O O Hf O O Hf O Hf Hf O Hf O Hf Hf Hf O O O Li Li O O Li O Li Li O Li Li Li", "tags": "011000001100101101111111010100100110011011101011111001101100001100000110122221121212221222111222221221211121111121112211121121211222111122212122111111111111", "positions_angstrom": [[5.218, 5.362, 8.247], [1.758, 6.219, 10.987], [8.605, 1.35, 11.065], [4.324, 3.213, 6.358], [1.137, 1.319, 6.174], [6.629, 0.207, 6.376], [0.399, 10.289, 8.328], [4.559, 6.758, 7.688], [2.934, 0.998, 9.353], [3.215, 9.508, 13.008], [2.836, 3.386, 5.716], [2.194, 7.564, 6.904], [0.928, 8.605, 10.324], [7.838, 1.337, 8.493], [1.994, 2.296, 9.529], [0.074, 4.545, 10.324], [4.456, 1.588, 6.486], [8.443, 6.144, 9.764], [6.686, 4.944, 11.915], [7.671, 1.976, 14.469], [5.432, 5.645, 9.815], [3.95, 10.271, 9.473], [4.521, 10.255, 10.979], [6.094, 3.448, 12.062], [0.028, 6.51, 5.755], [8.103, 0.496, 14.081], [10.154, 7.907, 7.909], [0.805, 7.43, 11.467], [5.563, 3.87, 5.482], [4.366, 4.037, 7.78], [3.054, 3.07, 13.039], [4.326, 9.26, 6.535], [7.028, 4.199, 6.184], [9.283, 4.863, 9.337], [1.297, 7.874, 12.901], [3.38, 8.829, 8.9], [7.637, 2.713, 6.392], [6.991, 7.504, 11.274], [3.075, 1.532, 12.507], [1.472, 2.885, 6.452], [4.694, 6.733, 12.231], [9.71, 7.154, 11.698], [1.693, 9.301, 13.55], [0.607, 7.782, 6.585], [1.612, 4.612, 10.963], [0.201, 0.11, 6.706], [8.477, 7.459, 10.663], [8.443, 3.529, 9.604], [7.028, 2.746, 13.203], [4.561, 3.567, 12.619], [5.363, 0.406, 13.41], [1.792, 2.91, 8.044], [9.182, 0.542, 6.395], [5.844, 6.251, 11.301], [7.745, 2.09, 9.935], [9.522, 5.233, 7.805], [6.309, 2.519, 10.701], [2.67, 3.704, 10.15], [10.381, 8.952, 9.141], [7.81, 1.194, 6.892], [5.103, 0.162, 6.928], [3.623, 8.076, 7.474], [0.778, 1.889, 10.45], [8.912, 8.849, 9.893], [5.194, 0.178, 8.536], [0.514, 9.245, 5.871], [6.644, 5.122, 7.479], [0.252, 3.848, 5.979], [9.777, 5.136, 6.218], [4.088, 0.244, 12.46], [9.011, 2.756, 14.967], [8.309, 4.967, 5.496], [5.974, 1.878, 18.45], [4.098, 8.54, 20.656], [4.099, 5.821, 20.471], [0.601, 7.075, 22.053], [0.6, 5.822, 20.471], [0.682, 2.084, 16.544], [7.726, 5.878, 18.215], [4.096, 1.82, 22.045], [4.115, 10.018, 16.752], [2.346, 0.527, 22.409], [2.316, 9.961, 18.745], [5.847, 9.657, 20.942], [-1.152, 4.412, 20.959], [0.595, 3.295, 20.663], [2.268, 8.855, 16.929], [5.844, 2.967, 22.479], [7.595, 1.82, 22.047], [7.598, 3.298, 20.666], [7.579, 9.577, 16.996], [2.404, 3.252, 16.584], [9.114, 1.829, 18.025], [5.847, 8.221, 22.475], [0.591, 0.571, 20.458], [7.602, 5.826, 20.477], [7.594, 0.573, 20.458], [0.6, 8.542, 20.655], [9.304, 7.119, 18.829], [-1.155, 2.966, 22.48], [4.096, 0.569, 20.457], [1.813, 3.994, 12.48], [2.348, 4.41, 20.952], [0.553, 0.855, 18.242], [7.607, 4.311, 16.847], [4.251, 5.864, 18.345], [2.349, 8.223, 22.474], [0.532, 5.81, 18.377], [5.796, 3.315, 17.068], [-0.967, 3.37, 16.757], [6.042, 7.02, 18.156], [2.377, 4.991, 18.79], [4.098, 7.073, 22.054], [5.916, 8.209, 15.112], [0.838, 7.456, 17.339], [4.188, 4.615, 16.796], [5.844, 0.525, 22.414], [2.351, 5.778, 22.426], [0.679, 4.609, 16.729], [2.04, 8.876, 15.07], [4.13, 2.097, 16.714], [2.349, 9.658, 20.938], [5.882, 4.593, 18.811], [-1.084, 4.546, 18.719], [5.849, 5.778, 22.432], [0.622, -0.065, 13.317], [7.599, 8.544, 20.664], [-1.177, 9.911, 18.877], [7.542, 0.535, 18.381], [4.098, 3.294, 20.66], [-1.144, 5.779, 22.435], [0.594, 1.82, 22.046], [6.581, 2.009, 15.7], [4.057, 0.818, 18.327], [5.633, 8.618, 16.966], [8.31, 6.955, 16.532], [-1.15, 9.66, 20.94], [-1.157, 0.525, 22.415], [7.601, 7.077, 22.06], [-1.084, 8.462, 17.356], [5.847, 4.412, 20.957], [0.378, 9.926, 16.876], [2.346, 2.967, 22.475], [-1.147, 8.223, 22.473], [9.87, 2.817, 10.955], [7.269, 6.932, 14.936], [5.762, 9.878, 18.82], [3.716, 7.512, 17.381], [4.415, 7.914, 13.5], [2.319, 2.004, 18.41], [4.828, 1.122, 15.132], [-0.013, 0.59, 11.536], [2.785, 3.092, 14.656], [7.328, 0.75, 12.264], [6.65, 9.772, 14.221], [-0.386, 0.86, 14.507]]}, "run_times": ["melt and quench of 2 cells with the learned potential PET-MAD, 64 runs (156 atoms): 1,979 to 5,468 s each on 4 vCPUs (AMD EPYC, Intel Xeon).", "r²SCAN relaxation, 126 runs (156 atoms): 79 to 797 s each on 16 vCPUs (AMD EPYC, Intel Xeon).", "HSE06 single point, 4 runs (156 atoms): 360 to 636 s each on 16 vCPUs (AMD EPYC, Intel Xeon)."]}